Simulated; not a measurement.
{"formula": "LaMnCuSi2", "space_group": "I-4m2", "property": "relaxed structure and formation energy", "method": {"name": "r²SCAN", "program": "dft", "known_error": "On magnetic metals in our tests, it missed measured formation enthalpies by 0.08 eV per atom and volumes by 2% on average. Its competing phases and elements may have used any of our builds. Put on one zero, their energies agreed within 0.13 meV per atom in nine of ten, but about one magnetic run in fifty ended in another state."}, "notes": ["A learned potential took the relaxation's first steps, and DFT finished it. No distortion of lower symmetry was looked for, except any that an order of spins or orbitals brings, so the crystal may be unstable against one.", "The hull is built from a list of measured and predicted phases of these elements, in the same method. Most of those were relaxed by a learned potential and then loosely by DFT, which in a few left the potential's cell as it was.", "In our tests the cohesive energies of 22 transition metals missed by 0.4 eV per atom on average, and a compound carries its elements' errors in proportion.", "The states at the Fermi level are averaged over about 0.1 eV.", "The formation energy is relative to double hcp La, antiferromagnetic δ-Mn (lower in r²SCAN than its usual form), fcc Cu and diamond Si.", "Our list of phases has no other structure of this formula, so none was compared.", "r²SCAN can give a metal moments that are too large, or that the real one lacks, and can choose the wrong order."], "values": {"formation_energy_eV_per_atom": -0.601, "energy_above_hull_meV_per_atom": 22, "cohesive_energy_eV_per_atom": 4.68, "band_gap_eV": 0.0, "states_at_fermi_level_per_eV_per_atom": 0.42, "unenhanced_sommerfeld_coefficient_mJ_per_K2_per_mol_of_atoms": 0.98, "density_g_per_cm3": 5.83, "volume_Å3_per_atom": 17.86, "magnetic_order": "ferromagnetic", "kind_of_order_is_decided_in_this_method": true, "net_moment_μB_per_formula_unit": 3.92, "dimensions_of_bonding": 3, "is_polar": false, "nearest_neighbours_Å": {"Cu–Si": 2.47, "Mn–Si": 2.47, "Si–Si": 2.47, "La–Si": 3.2}, "neighbours": {"La": "8 Si at 3.20 Å, 4 Mn at 3.30 Å and 4 Cu at 3.30 Å", "Mn": "4 Si at 2.47 Å, 4 Cu at 2.95 Å and 4 La at 3.30 Å", "Cu": "4 Si at 2.47 Å, 4 Mn at 2.95 Å and 4 La at 3.30 Å", "Si": "1 Si at 2.47 Å, 2 Mn at 2.47 Å, 2 Cu at 2.47 Å and 4 La at 3.20 Å"}, "lowest_mixture_of_other_formulas": [{"formula": "LaCu2Si2", "space_group": "I4/mmm", "share_of_atoms": 0.5, "formation_energy_eV_per_atom": -0.615, "structure_is_from": "the Materials Project"}, {"formula": "LaMn2Si2", "space_group": "I4/mmm", "share_of_atoms": 0.5, "formation_energy_eV_per_atom": -0.631, "structure_is_from": "the Materials Project"}], "energy_above_that_mixture_meV_per_atom": 22}, "structure": {"cell": {"a": 4.176, "c": 10.239}, "sites": [["La", "2a", 0, 0, 0], ["Mn", "2c", 0, 0.5, 0.25], ["Cu", "2d", 0, 0.5, 0.75], ["Si", "4e", 0, 0, 0.3796]], "relaxed_in": "r²SCAN", "before_relaxation": {"source": "a calculated one from the Open Quantum Materials Database", "space_group": "I-4m2", "cell": {"a": 4.147, "c": 10.158}, "sites": [["La", "2a", 0, 0, 0], ["Mn", "2c", 0, 0.5, 0.25], ["Cu", "2d", 0, 0.5, 0.75], ["Si", "4e", 0, 0, 0.3781]]}}, "run_times": {"relaxation_and_ground_state": ["The learned potential PET-OMat, first guess at the structure, which DFT may not use (5 atoms): 13 s on 4 vCPUs (AMD EPYC).", "r²SCAN single point, 6 runs (spin-polarised): from 8 s (5 atoms, 128 k-points) to 31 s (10 atoms, 256 k-points, light settings) on 4 vCPUs (AMD EPYC), summing to 1.8 min.", "r²SCAN single point, 3 runs (spin-polarised): from 12 s (10 atoms, 288 k-points, light settings) to 25 s (20 atoms, 128 k-points, light settings) on 16 vCPUs, summing to 55 s.", "r²SCAN relaxation, 2 runs (spin-polarised): 11 s (5 atoms, 512 k-points, 6 steps) and 22 s (10 atoms, 240 k-points, 5 steps) on 16 vCPUs (AMD EPYC).", "r²SCAN single point with band energies (5 atoms, 972 k-points, bands at 210 k-points, spin-polarised): 11 s on 16 vCPUs (AMD EPYC).", "Together these used 34 vCPU-minutes."]}}